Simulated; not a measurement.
{"formula": "Ta3Au", "space_group": "Pm-3n", "property": "phonon-limited electrical resistivity", "method": {"name": "An attempt at harmonic phonons and their coupling to each spin's electrons by linear response in PBEsol, without spin–orbit coupling", "program": "dft", "known_error": "It leaves out magnons and disorder of the spins, and in our tests it gave 0.24 to 0.79 times the measured resistivities of seven magnets that are ordered at 300 K, and Fe's current a polarisation of 21%, against 77% measured in a film (arXiv:2412.20531)."}, "notes": ["It's in PBEsol since we don't run r²SCAN's linear response on magnets."], "caution": "The crystal's structure or ground state is in some doubt; see the notes after the results.", "values": {"resistivity_300K_microohm_cm": null}, "structure": {"cell": {"a": 5.21}, "sites": [["Ta", "6c", 0.25, 0, 0.5], ["Au", "2a", 0, 0, 0]], "relaxed_in": "r²SCAN", "starting_structure": "a measured one from the Crystallography Open Database"}, "ground_state": {"method": "r²SCAN", "program": "dft", "energy_above_hull_meV_per_atom": 55, "magnetic_order": "ferromagnetic", "kind_of_order_is_decided_in_this_method": false}, "notes_on_the_results": {"notes": ["No value is given. PBEsol loses its moments, so the response would be of another state than the ground state's. Either state may be the real one.", "The remaining notes are on the crystal's structure and ground state.", "The magnetic order is undecided, since the lowest states are too close to rank with confidence. DFT often gives a metal weak moments that the real one lacks, so this one's may not be real."]}, "run_times": {"this_property": ["PBEsol single point, 3 runs (8 atoms): from 5 s (54 k-points, spin-polarised) to 11 s (686 k-points, spin-polarised) on 4 vCPUs (AMD EPYC), summing to 22 s.", "PBEsol relaxation (8 atoms, 256 k-points, 5 steps): 7 s on 4 vCPUs (AMD EPYC).", "Together these used 1.9 vCPU-minutes."]}}